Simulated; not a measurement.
{"formula": "HfRu2Zn", "space_group": "P4/mmm", "property": "plasma frequency and Fermi velocity", "method": {"name": "r²SCAN", "program": "The DFT code and BoltzTraP2 26.3.1", "known_error": "In our tests on 28 metals, its plasma frequencies missed the measured ones by 13% in the median and were mostly too high, most of all in the magnets Fe and FeSn, at 1.7 and 2.6 times the measured."}, "notes": ["BoltzTraP2 interpolated the bands from 312 irreducible k-points. The sums over the Fermi surface are at 300 K, without spin–orbit coupling. The plasma frequency is Drude's, unscreened. All electrons are taken to have one mean free path λ, which isn't calculated. Correlations that make electrons heavier are left out."], "values": {"plasma_frequency_eV": 5.62, "rms_fermi_velocity_1e5_m_per_s": 4.64, "resistivity_times_mean_free_path_1e-16_ohm_m2": 8.0, "lowest_plasma_frequency_eV": 5.27, "highest_plasma_frequency_eV": 6.27, "resistivity_times_mean_free_path_along_best_axis_1e-16_ohm_m2": 6.25, "resistivity_times_mean_free_path_along_worst_axis_1e-16_ohm_m2": 9.3}, "structure": {"cell": {"a": 3.188, "c": 5.953}, "sites": [["Hf", "1a", 0, 0, 0], ["Ru", "2h", 0.5, 0.5, 0.2675], ["Zn", "1b", 0, 0, 0.5]], "relaxed_in": "r²SCAN", "starting_structure": "a calculated one from the Alexandria database"}, "ground_state": {"method": "r²SCAN", "program": "dft", "energy_above_hull_meV_per_atom": 88, "magnetic_order": "none"}, "notes_on_the_results": {"notes": ["The plasma frequency is 5.27 eV in the ab plane and 6.27 along c, with a root mean square of 5.62. On their own k-mesh, these sums have 0.85 states per eV and atom at the Fermi level.", "The resistivity times λ is 9.30 × 10⁻¹⁶ Ω m² in the ab plane and 6.25 along c, with a harmonic mean of 8.00."]}, "run_times": {"this_property": ["r²SCAN single point with band energies, 3 runs (4 atoms, 720 k-points): from 9 s (bands at 126 k-points) to 14 s (bands at 320 k-points) on 4 vCPUs (AMD EPYC), summing to 33 s.", "BoltzTraP2, band interpolation and Boltzmann transport, 2 runs (4 atoms, 5 bands): 9 s (312 irreducible k-points) and 15 s (126 irreducible k-points) on 4 vCPUs (Intel Xeon).", "Together these used 3.8 vCPU-minutes."]}}